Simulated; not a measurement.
{"formula": "SrBeAsF", "space_group": "P4/nmm", "property": "effective masses", "method": {"name": "r²SCAN without spin–orbit coupling or phonons, as the bare bands' conductivity masses, averaged over each edge's carriers at 300 K", "program": "The DFT code and BoltzTraP2 26.3.1", "known_error": "In our tests against HSE06 with spin–orbit coupling, r²SCAN's mean masses were 8% off for the electrons of 12 semiconductors and 13% off for the holes of nine, which were mostly too light."}, "notes": ["A carrier's mass is the harmonic mean over directions.", "The distance to the next band is the least at one k-point, among the states within 0.1 eV of the edge.", "Spin–orbit coupling splits a degenerate valence top, and can make the holes' density-of-states mass lighter.", "Values are capped at 50 mₑ. A heavier mass is only rough, and the interpolation's noise can make it far too light.", "The remaining notes are on the crystal's structure and ground state.", "The gap in r²SCAN is typically 20 to 30% too narrow, by our tests."], "values": {"electron_mass_mₑ": 0.48, "electron_masses_by_direction_mₑ": {"in the ab plane": 0.35, "along c": 2.3}, "electron_density_of_states_mass_mₑ": 0.6, "effective_density_of_conduction_states_at_300_K_per_cm3": 1.2e+19, "conduction_bottom_at": "Γ", "distance_to_the_next_conduction_band_eV": 0.23, "hole_mass_mₑ": 0.44, "hole_masses_by_direction_mₑ": {"in the ab plane": 0.3, "along c": "over 50"}, "hole_density_of_states_mass_mₑ": 3.1, "effective_density_of_valence_states_at_300_K_per_cm3": 1.3e+20, "valence_top_at": "Γ", "distance_to_the_next_valence_band_eV": 0.0}, "structure": {"origin_choice": 2, "cell": {"a": 3.919, "c": 9.031}, "sites": [["Sr", "2c", 0.25, 0.25, 0.3371], ["Be", "2a", 0.75, 0.25, 0], ["As", "2c", 0.25, 0.25, 0.8551], ["F", "2b", 0.75, 0.25, 0.5]], "relaxed_in": "r²SCAN", "starting_structure": "a calculated one, made by putting other elements into a structure from the Materials Project or the Crystallography Open Database and relaxing it with the learned potential PET-OMat"}, "ground_state": {"method": "r²SCAN", "program": "dft", "energy_above_hull_meV_per_atom": 0, "magnetic_order": "none"}, "notes_on_the_results": {"notes": ["Holes, whose edge lies at Γ: 0.30 mₑ in the ab plane and 100 along c, with a harmonic mean of 0.44. Their density-of-states mass, with all bands and valleys, is 3.07 mₑ. Two bands meet at the edge, to within 5 meV."]}, "run_times": {"this_property": ["r²SCAN single point with band energies, 3 runs (8 atoms, 64 k-points): from 4 s (bands at 1 k-point) to 13 s (bands at 50 k-points) on 4 vCPUs (AMD EPYC), summing to 24 s.", "r²SCAN single point with band energies, 4 runs (8 atoms, 64 k-points): from 4 s (bands at 249 k-points) to 8 s (bands at 251 k-points) on 16 vCPUs, summing to 22 s.", "BoltzTraP2, band interpolation and Boltzmann transport (8 atoms, 4 bands, 637 irreducible k-points): 22 s on 4 vCPUs (AMD EPYC).", "Together these used 8.9 vCPU-minutes."]}}